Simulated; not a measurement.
{"formula": "CuMgMn3O8", "space_group": "C2/m", "property": "effective masses", "method": {"name": "r²SCAN+U without spin–orbit coupling or phonons, as the bare bands' conductivity masses, averaged over each edge's carriers at 300 K", "program": "The DFT code and BoltzTraP2 26.3.1"}, "notes": ["A carrier's mass is the harmonic mean over directions.", "The distance to the next band is the least at one k-point, among the states within 0.1 eV of the edge.", "A density-of-states mass is that of one band with both spins which would hold as many carriers.", "The moments are held in their order, which a real crystal may have lost at 300 K. Another order, even of nearly the same energy, can halve or double a heavy mass.", "These masses can depend strongly on the U, and with the same U two codes differed by a quarter in one of our tests. Real carriers in such a crystal may hop as small polarons, which are left out.", "Coordinates of k are in the reciprocal axes of the conventional cell.", "The remaining notes are on the crystal's structure and ground state.", "r²SCAN binds monovalent Cu in oxides too weakly against divalent Cu and the metal, by about 0.1 eV for each Cu atom in our test against measurement. So it makes Cu₂O unstable against CuO and Cu, though the real one is stable.", "r²SCAN+U can choose the wrong magnetic order, or give one to a crystal that really has none."], "caution": "Some of these results are doubtful; see the notes after them.", "values": {"electron_mass_mₑ": 3.0, "electron_masses_by_direction_mₑ": {"along b": 1.5, "at 10° from c": 4.3, "at 10° from the normal to the bc plane": 11}, "electron_density_of_states_mass_mₑ": 4.2, "effective_density_of_conduction_states_at_300_K_per_cm3": 2.2e+20, "conduction_bottom_at": "near k = (0.01, 0.51, −0.5)", "distance_to_the_next_conduction_band_of_its_spin_eV": 0.04, "distance_to_the_conduction_bottom_of_the_other_spin_eV": 0.51, "hole_mass_mₑ": 2.7, "hole_masses_by_direction_mₑ": {"along a": 1.3, "along b": 3.6, "normal to the ab plane": 24}, "hole_density_of_states_mass_mₑ": 2.6, "effective_density_of_valence_states_at_300_K_per_cm3": 1e+20, "valence_top_at": "Γ", "distance_to_the_next_valence_band_of_its_spin_eV": 1.5, "distance_to_the_valence_top_of_the_other_spin_eV": 0.66}, "structure": {"cell": {"a": 10.184, "b": 5.673, "c": 5.915, "beta": 123.35}, "sites": [["Cu", "2a", 0, 0, 0], ["Mg", "2d", 0, 0.5, 0.5], ["Mn", "2b", 0, 0.5, 0], ["Mn", "4e", 0.25, 0.25, 0], ["O", "4i", 0.2628, 0, 0.2215], ["O", "4i", 0.2721, 0, 0.8034], ["O", "8j", 0.0245, 0.2605, 0.8001]], "relaxed_in": "r²SCAN+U (U = 1.7 eV on Mn)", "starting_structure": "a calculated one from the Materials Project"}, "ground_state": {"method": "r²SCAN+U", "program": "dft", "energy_above_hull_meV_per_atom": 64, "magnetic_order": "ferrimagnetic", "kind_of_order_is_decided_in_this_method": false}, "notes_on_the_results": {"notes": ["HSE06 puts the conduction bottom at zone-boundary point k = (1, 0, 0), so the electrons' masses may differ from these.", "The gap of these bands, 0.60 eV, is well under HSE06's, 2.54, but HSE06 can overstate the gaps of such compounds, so either may be the nearer.", "The remaining notes are on the crystal's structure and ground state.", "The crystal's relaxation began in space group R-3m with 13 atoms in the primitive cell, and didn't keep that symmetry.", "The magnetic order is undecided, since the order that was lowest in rougher runs has no final run on this structure.", "The pattern of the opposed spins is in doubt, since the order that was lowest in rougher runs seems to lack a change of structure by which the ground state gained.", "The crystal has moments on Cu, which has no U, and in our tests on such compounds the gap in r²SCAN+U was typically a third of HSE06's."], "on_the_method": {"known_error": "We have no test on magnets or on bands as narrow as its electrons', whose masses depend strongly on the functional and the U, and whose real carriers often hop as small polarons."}}, "run_times": {"this_property": ["r²SCAN+U single point with band energies, 6 runs (13 atoms, 300 k-points, spin-polarised): from 20 s (bands at 1 k-point) to 67 s (bands at 320 k-points) on 16 vCPUs, summing to 3.8 min.", "BoltzTraP2, band interpolation and Boltzmann transport (13 atoms, 4 bands, 634 irreducible k-points): 10 s on 4 vCPUs (AMD EPYC).", "Together these used 62 vCPU-minutes."]}}